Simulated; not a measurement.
{"formula": "Hf4C2TeSe", "space_group": "P-6m2", "property": "electric field gradients and quadrupole couplings", "method": {"name": "r²SCAN", "program": "dft", "known_error": "In our tests on 74 crystals, 83 quadrupole couplings of various elements lay typically 10% from the measured ones, and within 25% four times in five, though small ones can be far off."}, "notes": ["The gradients are for atoms at rest. Vzz is the tensor's principal value of largest size. A coupling is the size of eQVzz/h, for the isotope's tabulated quadrupole moment Q (Stone, IAEA, INDC(NDS)-0833, 2021). A site's number counts its element's sites in the structure's order.", "Spin–orbit coupling is left out, which can move the gradients at and beside Hf and Te. In our tests it moved some heavy elements' by next to nothing, and Bi's in Bi₂Se₃ by over half."], "caution": "Some of these results are doubtful; see the notes after them.", "values": {"sites": {"Hf1": {"Vzz_1e21_V_per_m2": 6.08, "asymmetry": 0.0, "Vzz_axis": "along c", "isotope": "177Hf", "quadrupole_coupling_size_MHz": 495, "highest_NQR_line_MHz": 106}, "Hf2": {"Vzz_1e21_V_per_m2": 8.21, "asymmetry": 0.0, "Vzz_axis": "along c", "isotope": "177Hf", "quadrupole_coupling_size_MHz": 669, "highest_NQR_line_MHz": 143}, "C": {"Vzz_1e21_V_per_m2": 0.15, "asymmetry": 0.0}, "Te": {"Vzz_1e21_V_per_m2": 15.5, "asymmetry": 0.0}, "Se": {"Vzz_1e21_V_per_m2": 7.8, "asymmetry": 0.0}}}, "structure": {"cell": {"a": 3.478, "c": 12.756}, "sites": [["Hf", "2g", 0, 0, 0.3492], ["Hf", "2h", "1/3", "2/3", 0.1676], ["C", "2i", "2/3", "1/3", 0.2594], ["Te", "1a", 0, 0, 0], ["Se", "1d", "1/3", "2/3", 0.5]], "relaxed_in": "r²SCAN", "starting_structure": "a calculated one from the Open Quantum Materials Database"}, "ground_state": {"method": "r²SCAN", "program": "dft", "energy_above_hull_meV_per_atom": 16, "magnetic_order": "none"}, "notes_on_the_results": {"notes": ["At C, Te and Se, a coarser mesh of k-points may change the gradient by up to a quarter, or by 0.04 × 10²¹ V/m² where it is small."]}, "run_times": {"this_property": ["r²SCAN single point with electric field gradients (8 atoms, 4,032 k-points): 32 s on 16 vCPUs (AMD EPYC).", "r²SCAN single point with electric field gradients (8 atoms, 1,620 k-points): 50 s on 4 vCPUs (AMD EPYC).", "Together these used 12 vCPU-minutes."]}}